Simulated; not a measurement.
{"formula": "Mg6Cu2Zn", "space_group": "Immm", "property": "orbital make-up of the electronic states", "method": {"name": "r²SCAN, with Löwdin's projections of the states", "program": "our DFT code", "known_error": "In our tests on 61 crystals, our DFT code and VASP agreed within 0.05 eV on a centre and 1 point on a share nine times in ten, but another choice of orbitals often changes a share by 10 to 60% of itself, and typically moves a centre by 0.1 eV, or by 0.3 for an early metal's d and 0.7 for a metal's p."}, "notes": ["Our DFT code projects the states on free atoms' orbitals, made orthogonal by Löwdin's method, and our own script averages over energy, so counts and shares are approximate.", "A shell's centre is the mean energy of the middle 80% of its filled states, over all its element's atoms, and its marks are the means around their 10% and 90% points. Its count includes its share of the bonds, so a formally empty shell has one too.", "In our tests against measurement (in arXiv:1505.05245 and arXiv:2007.11150), r²SCAN put the d states of Zn and Cd 1.6 to 3.2 eV too high.", "Energies are from the Fermi level, and states are counted down to −12 eV, or −17 for Zn 3d. A shell may have gaps between its marks, so its centre is a mean and needn't be a level. Weight in a distant band can pull a mark far out, and the centre too.", "Densities of states are of both spins, and are converged to about 5%, except beside narrow peaks and in dips. Those at the Fermi level are averaged over about 0.1 eV, so beside a steep edge they take in its tail."], "caution": "Some of these results are doubtful; see the notes after them.", "structure": {"cell": {"a": 8.182, "b": 8.612, "c": 9.487}, "sites": [["Mg", "8l", 0, 0.1979, 0.1671], ["Mg", "8m", 0.3065, 0, 0.2493], ["Mg", "8n", 0.3129, 0.2857, 0], ["Cu", "4e", 0.1713, 0, 0], ["Cu", "4i", 0, 0, 0.3739], ["Zn", "2b", 0, 0.5, 0.5], ["Zn", "2d", 0.5, 0, 0.5]], "relaxed_in": "r²SCAN", "starting_structure": "a calculated one from the Alexandria database"}, "values": {"filled_shells": {"Cu 3d": {"electrons_per_atom": 9.9, "centre_eV": -3.43, "lower_mark_eV": -4.0, "upper_mark_eV": -2.8}, "Zn 3d": {"electrons_per_atom": 10.0, "centre_eV": -7.54, "lower_mark_eV": -7.6, "upper_mark_eV": -7.4}}, "states_at_the_fermi_level_per_eV_per_atom": 0.34, "mean_states_per_eV_per_atom_in_ranges_from_the_fermi_level": {"−1.5 to 0 eV": 0.35, "−0.3 to 0 eV": 0.32, "0 to 0.3 eV": 0.31, "0 to 1.5 eV": 0.32}, "shares_at_the_fermi_level_percent": {"Cu 3d": 3, "the rest": 97}, "states_at_the_fermi_level_per_eV_per_atom_of_its_element": {"Cu 3d": 0.047, "Zn 3d": 0.004}}, "ground_state": {"method": "r²SCAN", "program": "our DFT code", "energy_above_hull_meV_per_atom": 36, "magnetic_order": "none"}, "notes_on_the_results": {"notes": ["Within 1.5 eV of the Fermi level the density of states, per eV and atom and averaged over about 0.1 eV, is highest (0.40) at −0.60 eV. Within 1.5 eV of the Fermi level it is lowest (0.29) at +0.25 eV.", "The rest of the states lies in shells that aren't named, such as most elements' outer s, or in no orbital, as between the atoms. At the Fermi level it is so large that the named shells are a poor description. Most metals' empty p shells aren't projected on, so their neighbours' counts and shares take in part of that weight."]}, "run_times": {"this_property": ["Our DFT code, r²SCAN single point with density of states (18 atoms, 6×6×6 k-mesh, 11×11×11 k-mesh for the density of states): 93 s on 16 vCPUs (Intel Xeon)."]}}